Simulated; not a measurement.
{"formula": "RbYW2O8", "space_group": "C2/c", "property": "orbital make-up of the electronic states", "method": {"name": "r²SCAN, with Löwdin's projections of the states", "program": "our DFT code", "known_error": "In our tests on 61 crystals, our DFT code and VASP agreed within 0.05 eV on a centre and 1 point on a share nine times in ten, but another choice of orbitals often changes a share by 10 to 60% of itself, and typically moves a centre by 0.1 eV, or by 0.3 for an early metal's d and 0.7 for a metal's p."}, "notes": ["Our DFT code projects the states on free atoms' orbitals, made orthogonal by Löwdin's method, and our own script averages over energy, so counts and shares are approximate.", "A shell's centre is the mean energy of the middle 80% of its filled states, over all its element's atoms, and its marks are the means around their 10% and 90% points. Its count includes its share of the bonds, so a formally empty shell has one too.", "What a shell has below the lowest energy that is counted, as in the 2s bands of N, O and F, is left out, so its count can be short.", "Energies are from the valence-band top, and states are counted down to −12 eV, or −17 for Rb 4p. A shell may have gaps between its marks, so its centre is a mean and needn't be a level. Weight in a distant band can pull a mark far out, and the centre too.", "The shares of the highest filled and the lowest empty state are means over any states that are degenerate with them. Those within 0.3 eV can differ, since a flatter band nearby can outweigh that state.", "The rest of the states lies in shells that aren't named, such as most elements' outer s, or in no orbital, as between the atoms. Most metals' empty p shells aren't projected on, so their neighbours' counts and shares take in part of that weight.", "The d shell of Y is wide enough to take in part of the neighbours' states, so its weight in the filled states can be too high.", "These states are calculated without spin–orbit coupling, which would split Rb 4p and W 5d.", "The remaining notes are on the crystal's structure and ground state.", "In a wide-gap oxide of Ti, V, Nb, Ta, Mo or W, the gap in r²SCAN is typically 0 to 15% below the measured edge of absorption, by our tests."], "caution": "The crystal's structure or ground state is in some doubt; see the notes after the results.", "structure": {"cell": {"a": 10.685, "b": 10.447, "c": 7.563, "beta": 130.53}, "sites": [["Rb", "4e", 0, 0.1978, 0.25], ["Y", "4e", 0, 0.7725, 0.25], ["W", "8f", 0.1952, 0.4989, 0.7316], ["O", "8f", 0.0229, 0.3921, 0.9694], ["O", "8f", 0.1292, 0.0806, 0.6947], ["O", "8f", 0.1887, 0.4284, 0.4385], ["O", "8f", 0.2243, 0.1572, 0.1283]], "relaxed_in": "r²SCAN", "starting_structure": "a calculated one from the Materials Project"}, "values": {"filled_shells": {"Rb 4p": {"electrons_per_atom": 6.0, "centre_eV": -8.0, "lower_mark_eV": -8.1, "upper_mark_eV": -7.3}, "Y 4d": {"electrons_per_atom": 1.1, "centre_eV": -2.57, "lower_mark_eV": -4.7, "upper_mark_eV": -0.7}, "W 5d": {"electrons_per_atom": 3.1, "centre_eV": -3.73, "lower_mark_eV": -4.9, "upper_mark_eV": -1.9}, "O 2p": {"electrons_per_atom": 4.9, "centre_eV": -1.99, "lower_mark_eV": -4.5, "upper_mark_eV": -0.3}}, "shares_within_0.3_eV_of_the_valence_band_top_percent": {"O 2p": 97, "Y 4d": 1, "W 5d": 1, "the rest": 2}, "shares_within_0.3_eV_of_the_conduction_band_bottom_percent": {"W 5d": 64, "O 2p": 27, "Y 4d": 6, "the rest": 4}, "shares_of_the_highest_filled_state_percent": {"O 2p": 98, "the rest": 1}, "shares_of_the_lowest_empty_state_percent": {"W 5d": 64, "O 2p": 26, "Y 4d": 7, "the rest": 3}}, "ground_state": {"method": "r²SCAN", "program": "our DFT code", "energy_above_hull_meV_per_atom": 0, "magnetic_order": "none"}, "notes_on_the_results": {"notes": ["The highest energy at which Rb 4p holds most of the states is −7.83 eV, and the next band begins 2.45 eV above that.", "The remaining notes are on the crystal's structure and ground state.", "Learned potentials relaxed some other structures of this formula and put them higher, and DFT didn't calculate them, so one may still be lower."]}, "run_times": {"this_property": ["Our DFT code, r²SCAN single point with density of states (24 atoms, 80 k-points, 810-point k-mesh for the density of states): 61 s on 16 vCPUs (Intel Xeon)."]}}